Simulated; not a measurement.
{"material": "amorphous Zr₅₄Hf₃₈Lu₈ oxide", "nominal_atomic_percent": {"Hf": 12.84, "Lu": 2.7, "O": 66.22, "Zr": 18.24}, "how_its_cells_were_made": "The learned potential PET-MAD-S 1.6 cooled 6 melts of about 99 atoms (starting temperature 4300 to 4400 K) at 95 to 280 K/ps, with its pressure corrected to DFT's, to 45% of their starting temperature, and then to 300 K in a few ps. VASP, in r²SCAN+rVV10 without spin, then relaxed each glass's atoms and volume at 0 K. Springs kept the hot anions from pairing. So fast a quench leaves more disorder than a real glass has, and the composition may really crystallise or unmix.", "cells": 6, "density": {"method": "The volume that VASP's r²SCAN+rVV10 gave after the learned potential's quench.", "known_error": "It was 4% from the measured density (root mean square) in 45 oxide glasses and dense films.", "g_per_cm3": 7.36}, "thermal_conductivity": {"method": "Calculated by the harmonic theory of Allen and Feldman, in r²SCAN+rVV10 without spin, by our plane-wave PAW DFT code. That relaxed each cell's atoms again at its volume, to 0.003 eV/Å, and found its force constants by perturbation theory, at 500 eV and Γ. They were interpolated to 4×4×4 wavevectors, with the long-ranged forces of the Born charges. A mode's diffusivity sums its couplings to the others by the heat flux, and we gave that sum's delta function a Gaussian's standard deviation of 1.1 to 1.2 meV, which is four spacings of the lower half of the modes. The modes have Bose–Einstein statistics, and the structure is frozen at every temperature. Anharmonicity, the long free paths of sound waves, any electrons' heat and a film's interfaces are left out.", "known_error": "It usually reads low, and it failed its check on films. For about 55 bulk oxide glasses at room temperature, it gave a median 0.8 of the measured value, and 0.65 to 1.1 for eight in ten. About a quarter of those were measured as diffusivities, which we multiplied by our own heat capacities. For 19 oxide and nitride films the median was 0.8 too, but that range was 0.5 to 1.6, and it predicted the changes between one laboratory's films no better than assuming none. In–Zn and In–Ga–Zn oxides read 0.45 to 0.75, and no oxide of Hf or Zr could be checked. Other temperatures are nearly unchecked, and the cold values can be much lower still, as Si₃N₄'s was at 100 K.", "numerical_tests": "In tests on three to fourteen oxide cells each, other k-points, a higher cutoff or HSE06 moved the value at 300 K by under 2%. Twice the atoms moved Al₂O₃'s by 2%, and SiO₂'s by −1 ± 8%. VASP's force constants, with our own sum, agreed within 3% in two cells.", "cautions": ["Some of these results are doubtful; see the notes after them."], "at_300_k_w_per_m_k": 0.926, "its_standard_error_over_the_cells": 0.01, "by_cell_at_300_k_w_per_m_k": {"1": 0.937, "2": 0.908, "3": 0.929, "4": 0.878, "5": 0.955, "6": 0.948}, "thermal_diffusivity_at_300_k_mm2_per_s": 0.363, "by_temperature_w_per_m_k": {"100 K": 0.446, "150 K": 0.628, "200 K": 0.763, "250 K": 0.858, "300 K": 0.926, "400 K": 1.01, "500 K": 1.06, "600 K": 1.08}, "notes_on_the_results": {"cautions": ["In cell 3, the Bragg reflections are near or over our limit for a glass, so there may be some crystalline order.", "In cell 6, some interpolated modes away from Γ are imaginary, and are left out."]}}, "minimum_thermal_conductivity": {"method": "Cahill and Pohl's formula, for comparison, with the speeds of sound from Voigt's averages of VASP's r²SCAN+rVV10 elastic constants. For those a learned potential proposed how the ions follow a strain.", "known_error": "For about 75 oxides and nitrides, the value at 300 K was a median 1.0 times the measured one, and 0.7 to 1.6 for eight in ten. Such cells' Young's moduli average about a fifth under the measured ones, so the speeds are probably a tenth low.", "longitudinal_and_transverse_speeds_km_per_s": [5.34, 2.76], "at_300_k_w_per_m_k": 0.99, "at_high_temperature_w_per_m_k": 1.1}, "thermodynamics": {"method": "Our harmonic sums over the same r²SCAN+rVV10 modes of our DFT code, at constant volume.", "known_error": "They weren't checked against measurements. They leave out anharmonicity, expansion, the glass transition and the configurational entropy.", "heat_capacity_j_per_g_k": {"100 K": 0.14, "150 K": 0.215, "200 K": 0.273, "250 K": 0.316, "300 K": 0.347, "400 K": 0.386, "500 K": 0.407, "600 K": 0.421}, "vibrational_entropy_at_300_k_j_per_k_and_mole_of_atoms": 19.7, "zero_point_energy_mev_per_atom": 67.0}, "vibrations": {"method": "Our sums over the same harmonic r²SCAN+rVV10 modes and Allen–Feldman diffusivities of our DFT code, with the cells pooled. A participation ratio is 1 where all atoms share a mode's energy equally.", "known_error": "They weren't checked against measurements. In four cells of various glasses, VASP's wavenumbers agreed within about 5 cm⁻¹ (root mean square). So small a cell describes the lowest band poorly, and overstates a localised mode's participation ratio.", "columns": ["per cent of the modes", "their mean diffusivity in mm²/s", "per cent of the conductivity at 300 K", "their mean participation ratio at Γ", "per cent of the infrared intensity at Γ, by the Born charges of every cell"], "by_wavenumber_per_cm": {"0 to 50": [1.4, 0.979, 4.9, 0.2, 0.1], "50 to 100": [7.2, 0.522, 13.3, 0.22, 0.9], "100 to 150": [9.6, 0.433, 14.6, 0.27, 2.0], "150 to 200": [8.6, 0.392, 11.5, 0.36, 3.9], "200 to 250": [8.8, 0.338, 9.7, 0.39, 8.0], "250 to 300": [8.2, 0.317, 8.2, 0.4, 12.5], "300 to 350": [7.6, 0.3, 6.8, 0.4, 15.9], "350 to 400": [7.4, 0.327, 6.8, 0.39, 15.0], "400 to 450": [7.5, 0.326, 6.3, 0.38, 12.4], "450 to 500": [7.6, 0.298, 5.4, 0.35, 8.7], "500 to 550": [6.9, 0.286, 4.3, 0.32, 7.5], "550 to 600": [5.4, 0.285, 3.1, 0.3, 5.2], "600 to 650": [3.4, 0.272, 1.7, 0.29, 2.7], "650 to 700": [3.6, 0.286, 1.6, 0.3, 1.7], "700 to 750": [3.4, 0.263, 1.3, 0.23, 1.6], "750 to 800": [2.4, 0.168, 0.5, 0.14, 0.9], "800 to 850": [0.8, 0.094, 0.1, 0.06, 0.5], "850 to 900": [0.3, 0.039, 0.0, 0.03, 0.3]}}, "dielectric_response": {"method": "Perturbation theory in r²SCAN+rVV10 by our DFT code, on a shifted 2×2×2 mesh, with the ions' part from the harmonic modes at Γ. One soft mode can dominate that part in a cell, so these are medians over every cell.", "known_error": "These weren't themselves checked against measurements. In 356 oxide cells both constants were a median 2% above those of a method in VASP, whose static constant erred by about 25% against measured oxides. That one was 1.6 to 1.8 times too high for five of nine films with much La or Zr, and only 0.4 to 0.6 of the four highest measured constants, those of Nb₂O₅, SrTa₂O₆, LaLuO₃ and a bismuth borate.", "electronic_dielectric_constant": 4.59, "static_dielectric_constant": 24.2, "mean_born_charges_e": {"Hf": 5.06, "Lu": 3.89, "O": -2.57, "Zr": 5.16}}, "notes_on_the_results": {"remarks": ["2 of the 6 melts showed Bragg peaks at first, and ended amorphous only when cooled again, faster."]}, "run_times": ["r²SCAN+rVV10 relaxation, perturbation theory with a field and Allen–Feldman sums in our DFT code, 6 runs (98 to 100 atoms): 655 to 808 s each on 16 vCPUs (AMD EPYC, Intel Xeon)."]}